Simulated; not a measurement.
{"formula": "ZrIr4Sn6", "space_group": "I-42m", "property": "Mössbauer parameters", "of": {"nucleus": "193Ir"}, "method": {"name": "r²SCAN", "program": "dft", "known_error": "These runs use's own PAW data, which differ from the ground state's."}, "notes": ["Spin–orbit coupling is left out, which can move the gradients at and beside Ir and Sn. In our tests it moved some heavy elements' by next to nothing, and Bi's in Bi₂Se₃ by over half."], "values": {"sites": {"Ir": {"isomer_shift_mm_per_s": -0.67, "quadrupole_splitting_mm_per_s": -0.86, "Vzz_1e21_V_per_m2": -5.49, "asymmetry": 0.25, "Vzz_axis": "at 79° to its shortest bond (to Sn)"}}}, "structure": {"cell": {"a": 6.936, "c": 9.648}, "sites": [["Zr", "2a", 0, 0, 0], ["Ir", "8i", 0.1945, 0.1945, 0.4282], ["Sn", "4c", 0, 0.5, 0], ["Sn", "8i", 0.1523, 0.1523, 0.7098]], "relaxed_in": "r²SCAN", "starting_structure": "a guess, made by putting other elements into a known structure and scaling its cell"}, "ground_state": {"method": "r²SCAN", "program": "dft", "energy_above_hull_meV_per_atom": 147, "magnetic_order": "none"}, "notes_on_the_results": {"notes": ["The parameters are for atoms at rest. Velocities are for the γ ray of 73 keV. The splitting has the sign of eQVzz, for the ground level's tabulated quadrupole moment Q of +751 mb (Stone, IAEA, INDC(NDS)-0833, 2021).", "By Löwdin's projections in the DFT code, Ir's d orbitals hold 8.23 electrons, and dxy + dx²−y² − (dxz + dyz)/2 − dz² is −0.12, with z along the axis of Vzz. These counts move charge from anions to cations, so they compare only between sites with like neighbours, and to about 0.03 electron. A positive imbalance makes Vzz more positive, but uneven p orbitals, which aren't counted, often outweigh it.", "The isomer shift is against Ir metal, from the density at the nucleus by a straight line that is fitted to the measured shifts of 7 sites. So few sites make the known error itself unsure, and five of them are complex ions, which we calculated in salts of our own choice."]}, "run_times": {"this_property": ["r²SCAN single point with electric field gradients (11 atoms, 10×10×10 k-mesh): 46 s on 4 vCPUs (Intel Xeon).", "r²SCAN single point with electric field gradients on a coarser k-mesh as a check (11 atoms, 7×7×7 k-mesh): 34 s on 4 vCPUs (Intel Xeon).", "r²SCAN single point (11 atoms, 7×7×7 k-mesh): 39 s on 4 vCPUs (AMD EPYC).", "Together these used 7.9 vCPU-minutes."]}}